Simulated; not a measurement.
{"formula": "CaCu3Ga2Sb2O12", "space_group": "Pn-3", "property": "magnetic ground state among collinear orders", "method": {"name": "r²SCAN", "program": "dft", "known_error": "On insulators without a U in our tests, it told rightly whether a magnet has a net moment or is an antiferromagnet in 124 of 135, missed measured ordered moments by 0.4 μB on average, and gave an order to 9 of 22 that really have none. Its competing phases and elements may have used one too. Put on one zero, their energies agreed within 0.13 meV per atom in nine of ten, but about one magnetic run in fifty ended in another state."}, "notes": ["The moments are spins alone, and a site's is that within a sphere whose radius is about 0.4 of its atom's shortest bond.", "The values with spin–orbit coupling rest on a further run, with no atom moved and the spins started along c. All the others leave it out."], "caution": "Some of these results are doubtful; see the notes after them.", "structure": {"origin_choice": 2, "cell": {"a": 7.458}, "sites": [["Ca", "2a", 0.25, 0.25, 0.25], ["Cu", "6d", 0.25, 0.75, 0.75], ["Ga", "4b", 0, 0, 0], ["Sb", "4c", 0.5, 0.5, 0.5], ["O", "24h", 0.0543, 0.573, 0.7498]], "relaxed_in": "r²SCAN", "starting_structure": "a calculated one from the Open Quantum Materials Database"}, "values": {"magnetic_order": "ferromagnetic", "kind_of_order_is_decided_in_this_method": true, "net_moment_μB_per_formula_unit": 3.0, "magnetisation_T": 0.17, "site_moments_μB": {"Cu": 0.68, "O": 0.08}, "with_spin_orbit": {"sizes_of_spin_moments_μB": {"Cu": 0.67}, "net_spin_moment_μB_per_formula_unit": 2.99}, "without_it_on_the_same_k_points": {"sizes_of_spin_moments_μB": {"Cu": 0.68}, "net_spin_moment_μB_per_formula_unit": 3.0}, "list_of_orders": [{"order": "parallel spins", "energy_meV_per_magnetic_atom": 0}, {"order": "spins opposed in all of the Cu–Cu pairs at 3.73 Å and none at 5.27 Å", "energy_meV_per_magnetic_atom": 1.0}, {"order": "spins opposed in 1/6 of the Cu–Cu pairs at 3.73 Å and 1/3 at 5.27 Å", "energy_meV_per_magnetic_atom": 1.1}, {"order": "spins opposed in 1/3 of the Cu–Cu pairs at 3.73 Å and 1/3 at 5.27 Å", "energy_meV_per_magnetic_atom": 1.2}]}, "ground_state": {"method": "r²SCAN", "program": "dft", "energy_above_hull_meV_per_atom": 32}, "notes_on_the_results": {"notes": ["By their coarse meshes of k-points, the list's energies can be several meV off.", "This is the lowest state found from 12 collinear starts. The list's distances and energies, per Cu, are from rougher runs with fewer k-points, on the structure relaxed from parallel spins. With the full k-points, and relaxed only where that promised a gain, the best other state lies 1.0 meV per Cu higher. The list leaves out further states, from +1.4 up.", "Without a U, the gap in r²SCAN of a compound with moments on an open d shell can be several times too narrow."]}}